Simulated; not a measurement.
{"formula": "InGa2Sn", "space_group": "P4/mmm", "property": "electric field gradients and quadrupole couplings", "method": {"name": "r²SCAN", "program": "dft", "known_error": "In our tests on 74 crystals, 83 quadrupole couplings of various elements lay typically 10% from the measured ones, and within 25% four times in five, though small ones can be far off."}, "notes": ["The gradients are for atoms at rest. Vzz is the tensor's principal value of largest size. A coupling is the size of eQVzz/h, for the isotope's tabulated quadrupole moment Q (Stone, IAEA, INDC(NDS)-0833, 2021).", "Spin–orbit coupling is left out, which can move the gradients at and beside In and Sn. In our tests it moved some heavy elements' by next to nothing, and Bi's in Bi₂Se₃ by over half.", "The remaining notes are on the crystal's structure and ground state.", "r²SCAN puts grey tin, the reference for Sn, about 0.1 eV per atom too far below white tin, the metal (against the real difference in Mehl et al., arXiv:2010.07168). So a metal's formation energy can be about 0.1 eV too high for each Sn atom, as our fit to measured intermetallics also finds, with a wide scatter. That changes its energy above the hull only where elemental Sn is a competing phase."], "caution": "Some of these results are doubtful; see the notes after them.", "structure": {"cell": {"a": 4.69, "c": 4.09}, "sites": [["In", "1a", 0, 0, 0], ["Ga", "2e", 0, 0.5, 0.5], ["Sn", "1c", 0.5, 0.5, 0]], "relaxed_in": "r²SCAN", "starting_structure": "a calculated one from the Alexandria database"}, "values": {"sites": {"In": {"Vzz_1e21_V_per_m2": -1.24, "asymmetry": 0.0, "isotope": "115In", "quadrupole_coupling_size_MHz": 23.2, "highest_NQR_line_MHz": 3.87}, "Ga": {"Vzz_1e21_V_per_m2": -1.74, "asymmetry": 0.36, "Vzz_axis": "along c", "isotope": "69Ga", "quadrupole_coupling_size_MHz": 7.2, "highest_NQR_line_MHz": 3.68}, "Sn": {"Vzz_1e21_V_per_m2": -3.05, "asymmetry": 0.0}}}, "ground_state": {"method": "r²SCAN", "program": "dft", "energy_above_hull_meV_per_atom": 161, "magnetic_order": "none"}, "notes_on_the_results": {"notes": ["By Löwdin's projections, Ga's p orbital along the axis of Vzz holds 0.60 electrons, and the two across it 0.57 each on average. These counts move charge from anions to cations, so they compare only between sites with like neighbours, and to about 0.03 electron. In our tests an imbalance of under 0.2 electron followed the gradient poorly.", "At In and Sn, a coarser mesh of k-points may change the gradient by up to a quarter, or by 0.04 × 10²¹ V/m² where it is small."]}, "run_times": {"this_property": ["r²SCAN single point with electric field gradients (4 atoms, 10,982 k-points): 15 s on 16 vCPUs (AMD EPYC).", "r²SCAN single point with electric field gradients (4 atoms, 4,394 k-points): 25 s on 4 vCPUs (AMD EPYC).", "r²SCAN single point (4 atoms, 2,420 k-points): 23 s on 4 vCPUs (AMD EPYC).", "Together these used 7.2 vCPU-minutes."]}}